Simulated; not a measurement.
{"formula": "ZnMnSnSe4", "space_group": "Imma", "property": "orbital make-up of the electronic states", "method": {"name": "r²SCAN, with Löwdin's projections of the states", "program": "our DFT code", "known_error": "In our tests on 61 crystals, our DFT code and VASP agreed within 0.05 eV on a centre and 1 point on a share nine times in ten, but another choice of orbitals often changes a share by 10 to 60% of itself, and typically moves a centre by 0.1 eV, or by 0.3 for an early metal's d and 0.7 for a metal's p."}, "notes": ["Our DFT code projects the states on free atoms' orbitals, made orthogonal by Löwdin's method, and our own script averages over energy, so counts and shares are approximate.", "A shell's centre is the mean energy of the middle 80% of its filled states, over all its element's atoms, and its marks are the means around their 10% and 90% points. Its count includes its share of the bonds, so a formally empty shell has one too.", "In our tests against measurement (in arXiv:1505.05245 and arXiv:2007.11150), r²SCAN put the d states of Zn and Cd 1.6 to 3.2 eV too high.", "Energies are from the Fermi level, and states are counted down to −12 eV, or −17 for Zn 3d, Sn 5s, Sn 5p and Se 4p. A shell may have gaps between its marks, so its centre is a mean and needn't be a level. Weight in a distant band can pull a mark far out, and the centre too.", "Densities of states are of both spins, and are converged to about 5%, except beside narrow peaks and in dips. Those at the Fermi level are averaged over about 0.1 eV, so beside a steep edge they take in its tail.", "The rest of the states lies in shells that aren't named, such as most elements' outer s, or in no orbital, as between the atoms. Most metals' empty p shells aren't projected on, so their neighbours' counts and shares take in part of that weight.", "These states are calculated without spin–orbit coupling, which would split Se 4p and Sn 5p.", "The remaining notes are on the crystal's structure and ground state.", "Without a U, r²SCAN can turn an insulating sulfide or selenide with moments into a metal, as r²SCAN did GaV₄S₈ in our tests, though most such metals had no gap in HSE06 either.", "r²SCAN can give a metal moments that are too large, or that the real one lacks, and can choose the wrong order."], "structure": {"cell": {"a": 7.661, "b": 7.832, "c": 11.081}, "sites": [["Zn", "4e", 0, 0.25, 0.6438], ["Mn", "4c", 0.25, 0.25, 0.25], ["Sn", "4a", 0, 0, 0], ["Se", "8h", 0, 0.0182, 0.2439], ["Se", "8i", 0.2495, 0.25, 0.4945]], "relaxed_in": "r²SCAN", "starting_structure": "a calculated one from the Alexandria database"}, "values": {"filled_shells": {"Zn 3d": {"electrons_per_atom": 10.0, "centre_eV": -7.43, "lower_mark_eV": -7.6, "upper_mark_eV": -7.1}, "Mn 3d": {"electrons_per_atom": 5.3, "centre_eV": -3.29, "lower_mark_eV": -4.5, "upper_mark_eV": -1.4}, "Sn 5s": {"electrons_per_atom": 1.3, "centre_eV": -8.27, "lower_mark_eV": -13.9, "upper_mark_eV": -4.5}, "Sn 5p": {"electrons_per_atom": 2.0, "centre_eV": null, "lower_mark_eV": null, "upper_mark_eV": -2.6}, "Se 4p": {"electrons_per_atom": 4.8, "centre_eV": -3.2, "lower_mark_eV": -6.0, "upper_mark_eV": -1.3}}, "states_at_the_fermi_level_per_eV_per_atom": 0.14, "mean_states_per_eV_per_atom_in_ranges_from_the_fermi_level": {"−1.5 to 0 eV": 0.28, "−0.3 to 0 eV": 0.15, "0 to 0.3 eV": 0.17, "0 to 1.5 eV": 0.2}, "shares_at_the_fermi_level_percent": {"Se 4p": 63, "Mn 3d": 15, "Sn 5s": 15, "Sn 5p": 1, "the rest": 5}, "states_at_the_fermi_level_per_eV_per_atom_of_its_element": {"Zn 3d": 0.004, "Mn 3d": 0.15, "Sn 5s": 0.15, "Sn 5p": 0.012, "Se 4p": 0.16}}, "ground_state": {"method": "r²SCAN", "program": "our DFT code", "energy_above_hull_meV_per_atom": 46, "magnetic_order": "antiferromagnetic"}, "notes_on_the_results": {"notes": ["Part of Sn 5p lies far down, among the s bands, which pull its lower mark down to −13.7 eV, and can pull its centre too, which comes out at −6.18 eV, so neither is given as a value.", "Within 1.5 eV of the Fermi level the density of states, per eV and atom and averaged over about 0.1 eV, is highest (0.71) at the lower end of that range. Within 1.5 eV of the Fermi level it is lowest (0.053) at +1.30 eV."]}, "run_times": {"this_property": ["Our DFT code, r²SCAN single point with density of states (28 atoms, 6×6×6 k-mesh, 10×10×10 k-mesh for the density of states, spin-polarised): 15 min on 16 vCPUs (AMD EPYC)."]}}